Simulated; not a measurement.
{"formula": "Li3FeIrO5", "space_group": "P-1", "property": "magnetic ordering temperature, exchange couplings and magnons", "method": {"name": "r²SCAN+U (U = 2.5 eV on Fe) fit to collinear orders' energies, with a classical Monte Carlo", "program": "The DFT code and UppASD 6.0.2", "known_error": "On oxides and fluorides with a U it was mostly too low, and came within a quarter of the measured ordering temperature for 7 of 9 in our first test but only 1 of 11 in a second, where it gave 0.1 to 2 times the measured one, and it was far too high for a ferromagnetic iodide."}, "notes": ["These values belong to the calculated collinear order, which may well not be the real one, and another order would have others.", "The couplings are from the energies of collinear orders, with the relaxed crystal held. 22 runs were made, in cells of up to 40 atoms. The k-meshes have 50 to 120 points.", "The model leaves out anisotropy, which can hold a collinear order against a small gain.", "The Curie–Weiss temperature is much rougher than an ordering temperature, and can have the wrong sign where couplings compete.", "A coupling's neighbours are the number of such pairs that an atom of its first site has, on average.", "With the same couplings, quantum spins S would have mean-field and Curie–Weiss temperatures (S + 1)/S times as large as these classical ones.", "With a U the couplings and magnons may still be too strong. Classical spins order too low, which can hide that in the temperature.", "The values leave out spin–orbit coupling.", "The remaining notes are on the crystal's structure and ground state.", "In our tests on oxides, the gap in r²SCAN with a U missed measured ones by 0.5 eV on average, and was about as often too wide as too narrow.", "r²SCAN+U can choose the wrong magnetic order, or give one to a crystal that really has none."], "caution": "Some of these results are doubtful; see the notes after them.", "values": {"neel_temperature_K": null, "mean_field_temperature_K": null, "curie_weiss_temperature_K": 38, "model_keeps_the_order": false, "magnon_bandwidth_meV": null, "mean_spins_with_what_they_induce_μB": {"Fe": 5.0}, "chief_couplings": [{"pair": "Fe–Fe", "distance_Å": 3.05, "neighbours": 1, "spins": "parallel", "J_meV": 7.79}, {"pair": "Fe–Fe", "distance_Å": 3.1, "neighbours": 1, "spins": "opposed", "J_meV": 5.34}, {"pair": "Fe–Fe", "distance_Å": 5.1, "neighbours": 1, "spins": "parallel", "J_meV": 0.15}, {"pair": "Fe–Fe", "distance_Å": 5.48, "neighbours": 1, "spins": "parallel", "J_meV": -1.76}, {"pair": "Fe–Fe", "distance_Å": 5.81, "neighbours": 1, "spins": "opposed", "J_meV": -0.26}, {"pair": "Fe–Fe", "distance_Å": 5.92, "neighbours": 2, "spins": "opposed", "J_meV": -0.21}, {"pair": "Fe–Fe", "distance_Å": 6.5, "neighbours": 1, "spins": "parallel", "J_meV": -0.54}, {"pair": "Fe–Fe", "distance_Å": 6.58, "neighbours": 2, "spins": "parallel", "J_meV": -0.15}, {"pair": "Fe–Fe", "distance_Å": 6.64, "neighbours": 1, "spins": "opposed", "J_meV": -0.16}]}, "structure": {"cell": {"a": 5.156, "b": 5.917, "c": 6.584, "alpha": 105, "beta": 97.45, "gamma": 107.49}, "sites": [["Li", "1a", 0, 0, 0], ["Li", "1c", 0, 0.5, 0], ["Li", "2i", 0.1921, 0.4021, 0.4044], ["Li", "2i", 0.3821, 0.8057, 0.8136], ["Fe", "2i", 0.1934, 0.8837, 0.382], ["Ir", "2i", 0.4095, 0.3216, 0.8208], ["O", "2i", 0.1028, 0.444, 0.7009], ["O", "2i", 0.116, 0.9788, 0.6974], ["O", "2i", 0.2943, 0.3413, 0.1049], ["O", "2i", 0.3055, 0.8447, 0.1078], ["O", "2i", 0.4906, 0.2429, 0.5263]], "relaxed_in": "r²SCAN+U (U = 2.5 eV on Fe)", "starting_structure": "a calculated one from the Materials Project"}, "ground_state": {"method": "r²SCAN+U", "program": "dft", "energy_above_hull_meV_per_atom": 28, "magnetic_order": "antiferromagnetic"}, "notes_on_the_results": {"notes": ["They are fitted to E = −Σ J e·e over pairs of unit vectors, so a positive J favours parallel spins. There are 11 couplings, out to 6.6 Å, which take in those of longer bonds. Of the couplings, 2 are too small to tell from none, and taken as none. The fit misses the energies by 0.13 meV per spin, where those energies span 16 meV per spin. One of the orders lies 6.9 meV per spin below the calculated order.", "All of one atom's couplings add up to: Fe +0.86 meV. In such a sum each counts as positive where it favours this order. In the model, parallel spins lie 4.5 meV per spin below this order, with the structure held.", "Cooled in UppASD, the model ends in a spiral or canted state, 7.1 meV per spin below this order. That gain is 94.3% of the cooled state's energy. In that state the Fe–Fe pairs at 3.10 Å that are opposed in this order have a mean cosine of +1.00, and the Fe–Fe pairs at 5.48 Å that are parallel in this order have a mean cosine of −0.85.", "In a classical Monte Carlo (UppASD) the cooled state orders at 20 K, against 58 K in mean field. Since that state isn't the collinear order that was calculated, neither of its temperatures is given as a value.", "The remaining notes are on the crystal's structure and ground state.", "Started from a learned potential's guess instead, DFT relaxes the crystal into another form, with space group P-1 and 9.15 Å³ per atom, which is 3 meV per atom lower.", "Against the structure on which the magnetic orders were first compared, the lowest one's relaxation strains the crystal by up to 1.7% and shifts atoms by up to 0.08 Å."]}, "run_times": {"this_property": ["r²SCAN+U single point, 22 runs (spin-polarised): from 8 s (20 atoms, 120 k-points) to 25 s (40 atoms, 64 k-points) on 16 vCPUs (AMD EPYC), summing to 5.8 min.", "UppASD, classical Heisenberg Monte Carlo temperature scan with the model's ground state (4 spins and 22 couplings per cell, supercells of some thousands of spins): 87 s on 16 vCPUs (AMD EPYC).", "Together these used 1.9 vCPU-hours."]}}